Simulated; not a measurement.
{"formula": "Cs5H3At2", "space_group": "C2/m", "property": "relaxed structure and formation energy", "method": {"name": "r²SCAN+rVV10", "program": "our DFT code", "known_error": "On compounds with a large volume per atom in our tests, it missed measured formation enthalpies by 0.06 eV per atom and volumes by 1.7% on average."}, "notes": ["The values with spin–orbit coupling rest on a further run, with no atom moved. All the others leave it out. In our tests on six compounds, our DFT code and VASP differed by 0.01 eV per atom on average in the coupling's effect on the formation energy.", "The hull is built from a list of measured and predicted phases of these elements, in the same method. Most of those were relaxed by a learned potential and then loosely by DFT, which in a few left the potential's cell as it was.", "The formation energy leaves out zero-point energy, which matters with so much hydrogen.", "A label such as Cs1 counts that element's sites, in the structure's order.", "The formation energy is relative to bcc Cs, H₂ molecules and solid At₂ (a calculated form, as the solid has never been made).", "Our list of phases has no other structure of this formula, so none was compared.", "Nearly all the compounds of At from which the hull is built are copies of like elements' compounds, so a missing competing phase is likelier than usual.", "Spin–orbit coupling, left out unless a result names it, is strong in At. In our r²SCAN tests it raised four astatides' formation energies by 0.2 eV per At atom, lowered KAtF₄'s by as much, and narrowed the astatides' gaps by up to 0.9 eV.", "Astatine has no stable isotope, so this crystal is radioactive.", "The gap in r²SCAN+rVV10 is typically 20 to 30% too narrow, by our tests."], "structure": {"cell": {"a": 16.906, "b": 5.069, "c": 12.035, "beta": 124.05}, "sites": [["Cs", "2a", 0, 0, 0], ["Cs", "4i", 0.0691, 0, 0.4051], ["Cs", "4i", 0.3136, 0, 0.1751], ["H", "2d", 0, 0.5, 0.5], ["H", "4i", 0.1172, 0, 0.8792], ["At", "4i", 0.324, 0, 0.73]], "relaxed_in": "r²SCAN+rVV10", "before_relaxation": {"source": "a guess, made by putting other elements into another crystal's structure, with its cell estimated from like compounds, by learned potentials and a fit to DFT's volumes", "space_group": "C2/m", "cell": {"a": 17.141, "b": 5.049, "c": 12.269, "beta": 124.23}, "sites": [["Cs", "2a", 0, 0, 0], ["Cs", "4i", 0.0658, 0, 0.4015], ["Cs", "4i", 0.3112, 0, 0.1717], ["H", "2d", 0, 0.5, 0.5], ["H", "4i", 0.1182, 0, 0.8794], ["At", "4i", 0.3178, 0, 0.7251]]}}, "values": {"formation_energy_eV_per_atom": -0.788, "energy_above_hull_meV_per_atom": 37, "band_gap_eV": 3.0, "gap_is_direct": false, "least_direct_gap_eV": 3.09, "density_g_per_cm3": 4.23, "volume_Å3_per_atom": 42.73, "magnetic_order": "none", "formation_energy_with_spin_orbit_eV_per_atom": -0.745, "band_gap_with_spin_orbit_eV": 2.99, "least_direct_gap_with_spin_orbit_eV": 3.08, "dimensions_of_bonding": 3, "is_polar": false, "nearest_neighbours_Å": {"Cs–H": 3.01, "Cs–At": 3.87}, "neighbours": {"Cs1": "2 H at 3.04 Å (180° apart) and 4 At at 3.87 Å [CsH₂At₄ octahedron, angles 82 to 98°]", "Cs2": "3 H (1 at 3.09 and 2 at 3.25 Å) and 3 At (1 at 3.87 and 2 at 3.95 Å) [CsH₃At₃ octahedron, uneven bonds, angles 80 to 102°]", "Cs3": "4 H (2 at 3.01, 1 at 3.23 and 1 at 3.38 Å) and 2 At at 4.01 Å (At–Cs–At 78°) [CsH₄At₂ octahedron, uneven bonds, angles 78 to 115°]", "H1": "6 Cs (4 at 3.25 and 2 at 3.38 Å)", "H2": "5 Cs at 3.01 to 3.23 Å", "At": "7 Cs (3 at 3.87, 2 at 3.95 and 2 at 4.01 Å)"}, "lowest_mixture_of_other_formulas": [{"formula": "CsH", "space_group": "Pm-3m", "share_of_atoms": 0.6, "formation_energy_eV_per_atom": -0.3, "structure_is_from": "the Materials Project"}, {"formula": "CsAt", "space_group": "Pm-3m", "share_of_atoms": 0.4, "formation_energy_eV_per_atom": -1.614, "structure_is_by_analogy": true}], "energy_above_that_mixture_meV_per_atom": 37}, "notes_on_the_results": {"notes": ["DFT reaches this structure both by itself and after a learned potential has taken the relaxation's first steps. No distortion of lower symmetry was looked for, except any that an order of spins or orbitals brings, so the crystal may be unstable against one.", "The CsH in the mixture lies 7 meV per atom below a measured form, which is in space group Fm-3m (COD 9008622).", "The relaxed crystal is itself among the listed phases, one built by analogy with a form of Cs₅H₃I₂.", "No moments survive from a start with parallel spins.", "The band gap is indirect, from the zone-boundary point k = (0.5, 0.5, 0) to the zone-boundary point k = (1, 0, −0.5). The least direct gap lies at the zone-boundary point k = (0.5, 0.5, 0). Here k is in the reciprocal axes of the conventional cell."]}, "run_times": {"relaxation_and_ground_state": ["The learned potential PET-MAD, first guess at the structure, which DFT may not use (10 atoms): 18 s on 4 vCPUs (Intel Xeon).", "Our DFT code, r²SCAN+rVV10 single point, 3 runs (10 atoms, 24 k-points): from 36 s to 1.7 min (spin-polarised) on 4 vCPUs (Intel Xeon), summing to 3.9 min.", "Our DFT code, r²SCAN+rVV10 relaxation, 5 runs (10 atoms): from 26 s (24 k-points, 2 steps) to 4.3 min (24 k-points, 31 steps) on 16 vCPUs (Intel Xeon), summing to 6.6 min.", "Our DFT code, r²SCAN+rVV10 single point with band energies, 2 runs (10 atoms, 24 k-points): 14 s (bands at 53 k-points) and 22 s (bands at 75 k-points) on 16 vCPUs (Intel Xeon).", "Our DFT code, r²SCAN+rVV10 single point with band energies (10 atoms, 24 k-points, bands at 11 k-points): 49 s on 4 vCPUs (Intel Xeon).", "Our DFT code, r²SCAN+rVV10+SOC single point with band energies (10 atoms, 24 k-points, bands at 9 k-points): 48 s on 16 vCPUs (Intel Xeon).", "Together these used 2.5 vCPU-hours."]}}